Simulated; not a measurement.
{"formula": "RbUO3", "space_group": "Pm-3m", "property": "magnetic ground state among collinear orders", "method": {"name": "r²SCAN+U (U = 1 eV on uranium)", "program": "dft", "known_error": "On oxides and halides of Ce and uranium we have tested it on only two measured magnets, which are too few to give its error."}, "notes": ["The moments are spins alone, and a site's is that within a sphere whose radius is about 0.4 of its atom's shortest bond.", "The values with spin–orbit coupling rest on a further run, with no atom moved and the spins started along c. All the others leave it out.", "The moments on uranium are the spins alone, without the orbital moment, which opposes the spin and is usually as large or larger. The real moments on uranium, and their order, may be quite different, or they may vanish.", "In our tests on UO₂, CeO₂ and CeF₃, the gap in r²SCAN+U was about 1 to 3 eV too narrow (against the measured gaps in Chen and Kaltsoyannis, J. Phys. Chem. C 126, 11426, 2022; Lukens et al., Chemical Science, 2023; and Itoh et al., Journal of Luminescence, 2009).", "With spin–orbit coupling a gap in r²SCAN+U is usually too narrow, so it needn't be nearer the real one than the gap without."], "caution": "Some of these results are doubtful; see the notes after them.", "values": {"magnetic_order": "antiferromagnetic", "kind_of_order_is_decided_in_this_method": true, "net_moment_μB_per_formula_unit": 0.0, "site_moments_μB": {"U": [0.94, -0.94]}, "with_spin_orbit": {"sizes_of_spin_moments_μB": {"U": 0.88}}, "without_it_on_the_same_k_points": {"sizes_of_spin_moments_μB": {"U": 0.94}}, "list_of_orders": [{"order": "the ground state's order (spins opposed in all of the U–U pairs at 4.34 Å)", "energy_meV_per_magnetic_atom": -15.6}, {"order": "spins opposed in 2/3 of the U–U pairs at 4.34 Å", "energy_meV_per_magnetic_atom": -10.2}, {"order": "spins opposed in 1/3 of the U–U pairs at 4.34 Å", "energy_meV_per_magnetic_atom": -5.2}, {"order": "parallel spins", "energy_meV_per_magnetic_atom": 0}]}, "structure": {"cell": {"a": 4.336}, "sites": [["Rb", "1a", 0, 0, 0], ["U", "1b", 0.5, 0.5, 0.5], ["O", "3c", 0, 0.5, 0.5]], "relaxed_in": "r²SCAN+U (U = 1 eV on uranium)", "starting_structure": "a measured one from the Crystallography Open Database"}, "measured": ["The measured magnetic order is antiferromagnetic, in a G-type pattern, by neutron diffraction, on a powder (Berghe et al., Journal of Solid State Chemistry, 2004).", "The measured ordered moment of its U atoms is about 0.2 μB, at a low temperature, by neutron diffraction, on a powder (Berghe et al., Journal of Solid State Chemistry, 2004). In U the orbital moment opposes the spin and is often the larger, so the measured moment can't be compared with a calculated spin, and any nearness of the two is chance.", "A real order can be non-collinear, or repeat over a longer distance than any of the few arrangements that are calculated.", "An ordered moment that is measured by neutrons includes the orbital part, and in an antiferromagnet is lowered by zero-point fluctuations of the spins, while a calculated one is the spin within a sphere."], "ground_state": {"method": "r²SCAN+U", "program": "dft", "energy_above_hull_meV_per_atom": 0}, "notes_on_the_results": {"notes": ["By their coarse meshes of k-points, the list's energies can be several meV off.", "Spins are opposed in all of the U–U pairs at 4.34 Å and in none at 6.13 Å. The spins form alternating (111) layers, 2.5 Å apart. The pairs that O bridges at over 140° are U–O–U at 4.34 Å (180°), all opposed.", "This is the lowest state found from five collinear starts. The list's distances and energies, per U, are from rougher runs with fewer k-points, on the structure relaxed from parallel spins. With the full k-points, and relaxed only where that promised a gain, this state lies 15.7 meV per U below parallel spins. Relaxing this order promised next to no gain, so its structure is the one to which the parallel start relaxed. The list leaves out the state without moments, which lies at +880.", "The electrons with a U may settle in several states, and this is the lowest that a search found in this cell."]}}